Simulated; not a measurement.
{"formula": "YMn2O6", "space_group": "P-31m", "property": "relaxed structure and formation energy", "method": {"name": "r²SCAN+U (U = 1.7 eV on Mn)", "program": "dft", "known_error": "On oxides and halides with a U in our tests, it missed measured formation enthalpies by 0.03 eV per atom and volumes by 1% on average. Its competing phases and elements may have used any of our builds. Put on one zero, their energies agreed within 0.13 meV per atom in nine of ten, but about one magnetic run in fifty ended in another state."}, "notes": ["A learned potential took the relaxation's first steps, and DFT finished it. No distortion of lower symmetry was looked for, except any that an order of spins or orbitals brings, so the crystal may be unstable against one.", "The hull is built from a list of measured and predicted phases of these elements, in the same method. Most of those were relaxed by a learned potential and then loosely by DFT, which in a few left the potential's cell as it was.", "The energies of the metals with a U, and of O₂, F₂ and Cl₂, each have a shift that is fitted to measured formation enthalpies.", "The states at the Fermi level are averaged over about 0.1 eV.", "The formation energy is relative to hcp Y (ferromagnetic in r²SCAN, unlike the real metal; the moments lower that metal by about 40 meV per Y atom), Mn's fitted energy and O₂'s fitted energy.", "Our list of phases has no other structure of this formula, so none was compared.", "r²SCAN+U can choose the wrong magnetic order, or give one to a crystal that really has none."], "caution": "Some of these results are doubtful; see the notes after them.", "values": {"formation_energy_eV_per_atom": -2.312, "energy_above_hull_meV_per_atom": 76, "band_gap_eV": 0.0, "states_at_fermi_level_per_eV_per_atom": 0.69, "unenhanced_sommerfeld_coefficient_mJ_per_K2_per_mol_of_atoms": 1.62, "density_g_per_cm3": 4.82, "volume_Å3_per_atom": 11.29, "magnetic_order": "ferromagnetic", "kind_of_order_is_decided_in_this_method": true, "net_moment_μB_per_formula_unit": 5.0, "dimensions_of_bonding": 3, "is_polar": false, "nearest_neighbours_Å": {"Mn–O": 1.88, "Y–O": 2.28}, "neighbours": {"Y": "6 O at 2.28 Å [YO₆ octahedron, angles 87 to 93°]", "Mn": "6 O at 1.88 Å [MnO₆ octahedron, angles 82 to 94°]", "O": "2 Mn at 1.88 Å (98° apart) and 1 Y at 2.28 Å"}, "shortest_distances_of_other_pairs_Å": {"Mn–Mn": 2.84, "Y–Mn": 3.73}, "lowest_mixture_of_other_formulas": [{"formula": "Y2Mn2O7", "space_group": "Fd-3m", "share_of_atoms": 0.611, "formation_energy_eV_per_atom": -2.906, "structure_is_from": "the Materials Project"}, {"formula": "MnO2", "space_group": "P4_2/mnm", "share_of_atoms": 0.333, "formation_energy_eV_per_atom": -1.836, "structure_is_from": "the Materials Project"}, {"formula": "O2", "share_of_atoms": 0.056}], "energy_above_that_mixture_meV_per_atom": 76}, "structure": {"cell": {"a": 4.913, "c": 4.858}, "sites": [["Y", "1a", 0, 0, 0], ["Mn", "2d", "1/3", "2/3", 0.5], ["O", "6k", 0.3668, 0, 0.2858]], "relaxed_in": "r²SCAN+U (U = 1.7 eV on Mn)", "before_relaxation": {"source": "a calculated one from the Alexandria database", "space_group": "P-31m", "cell": {"a": 5.011, "c": 4.883}, "sites": [["Y", "1a", 0, 0, 0], ["Mn", "2d", "1/3", "2/3", 0.5], ["O", "6k", 0.365, 0, 0.2837]]}}, "notes_on_the_results": {"notes": ["Through its 6 O, Y shares corners with 12 Mn. Through its 6 O, Mn shares edges with 3 Mn, and corners with 6 Y.", "The relaxed crystal is itself among the listed phases, one from Alexandria.", "Occupations of the d shells' natural orbitals, out of 1 for each spin, with U = 1.7 eV on Mn: Mn, majority 0.97, 0.96 × 2, 0.50 × 2 and minority 0.33 × 2, 0.13 × 2, 0.12.", "The electrons with a U may settle in several states, and this is the lowest that a search found in this cell.", "The crystal comes out as a metal with its U, which suits insulators: a U favours moments, and an order of charges or orbitals that would open a gap can be missed."]}, "run_times": {"relaxation_and_ground_state": ["The learned potential PET-OMat, first guess at the structure, which DFT may not use (9 atoms): 9 s on 4 vCPUs (AMD EPYC).", "r²SCAN+U single point, 33 runs: from 8 s (9 atoms, 5×5×5 k-mesh, spin-polarised, light settings) to 55 s (18 atoms, 45 k-points, spin-polarised) on 4 vCPUs, summing to 8.8 min.", "r²SCAN+U single point, 9 runs (spin-polarised): from 7 s (9 atoms, 10×10×10 k-mesh) to 37 s (18 atoms, 500 k-points) on 16 vCPUs, summing to 2.3 min.", "r²SCAN+U search for the lowest filling of the orbitals, 3 runs (spin-polarised, light settings): from 6 s (9 atoms, 3×3×3 k-mesh) to 18 s (18 atoms, 18 k-points) on 4 vCPUs, summing to 31 s.", "r²SCAN+U relaxation (9 atoms, 8×8×8 k-mesh, spin-polarised, 6 steps): 23 s on 4 vCPUs (Intel Xeon Platinum 8488C).", "r²SCAN+U relaxation, 2 runs (18 atoms, 245 k-points, spin-polarised, 6 steps): 23 to 80 s each on 16 vCPUs (AMD EPYC).", "r²SCAN+U single point with band energies (9 atoms, 10×10×10 k-mesh, bands at 288 k-points, spin-polarised): 32 s on 4 vCPUs (Intel Xeon Platinum 8488C).", "r²SCAN+U single point with band energies (9 atoms, 10×10×10 k-mesh, bands at 31 k-points, spin-polarised): 11 s on 16 vCPUs (AMD EPYC).", "Together these used 1.8 vCPU-hours."]}}